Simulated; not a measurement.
{"formula": "Cm2SBr4", "space_group": "C2/c", "property": "refractive index and optical absorption", "method": {"name": "r²SCAN+rVV10 by independent particles, moved to HSE06's gap, without excitons, local fields, phonons or spin–orbit coupling", "program": "dft", "known_error": "We have no test on magnets, and in our tests on 54 other crystals with direct gaps over 1.2 eV, it missed the refractive index measured below the gap by 3% on average."}, "notes": ["In a magnet one shift for all transitions is crude, and those within an ion's own shell, which colour many such crystals, are missing. If p, d or f levels of Cm form a band edge, spin–orbit coupling mixes them, which can brighten a weak or forbidden transition, though not one that parity forbids. r²SCAN+rVV10 misplaces the f levels of Cm, so the transitions from or to them are unreliable.", "Spin–orbit coupling, which is left out, narrows the band gap by an estimated 0.33 eV, and may move the onsets by as much.", "The onsets share the error of HSE06's gap. We have no test on such magnets, and in our tests on four magnetic dioxides of actinides HSE06 missed the measured gap by 0.3 eV on average.", "The remaining notes are on the crystal's structure and ground state.", "Nearly all the compounds of Cm from which the hull is built are copies of like elements' compounds, so a missing competing phase is likelier than usual.", "The gap of a halide in r²SCAN+rVV10 is typically 25 to 35% too narrow, by our tests.", "With spin–orbit coupling a gap in r²SCAN+rVV10 is usually too narrow, so it needn't be nearer the real one than the gap without.", "r²SCAN+rVV10 can choose the wrong magnetic order, or give one to a crystal that really has none."], "caution": "The crystal's structure or ground state is in some doubt; see the notes after the results.", "values": {"refractive_index_at_long_wavelengths": 2.2, "electronic_permittivity": 4.84, "refractive_index_at_589_nm": 2.27, "refractive_index_at_589_nm_by_polarisation": {"along b": 2.24, "nearly perpendicular to the bc plane": 2.28, "at 7° from c": 2.3}, "birefringence_at_long_wavelengths": 0.053, "birefringence_at_589_nm": 0.06, "abbe_number": 23, "onset_of_direct_absorption_at_1_per_μm_eV": 4.13, "onset_above_band_gap_eV": 0.05, "onset_of_direct_absorption_at_10_per_μm_eV": 4.29, "direct_absorption_at_589_nm_per_μm": 0, "efficiency_of_an_ideal_solar_cell_0.5_μm_thick_by_direct_absorption_percent": 0.0}, "structure": {"cell": {"a": 15.872, "b": 6.689, "c": 7.231, "beta": 98.12}, "sites": [["Cm", "8f", 0.1018, 0.1982, 0.0722], ["S", "4e", 0, 0.9392, 0.25], ["Br", "8f", 0.0897, 0.3879, 0.4322], ["Br", "8f", 0.2184, 0.0857, 0.8118]], "relaxed_in": "r²SCAN+rVV10", "starting_structure": "a guess, made by putting other elements into another crystal's structure, with its cell estimated from like compounds, by learned potentials and a fit to DFT's volumes"}, "ground_state": {"method": "r²SCAN+rVV10", "program": "dft", "energy_above_hull_meV_per_atom": 7, "magnetic_order": "antiferromagnetic"}, "notes_on_the_results": {"notes": ["Every transition is moved up by 1.14 eV, which makes the least direct gap 4.07 eV, as in HSE06. That is also its band gap.", "The transition across r²SCAN+rVV10's least direct gap is weak: its Kane energy 2|p|²/m is 0.16 eV, as a mean over polarisations. That is summed over the 7 transitions within about 0.03 eV of the lowest. The first transition at that point whose mean Kane energy is 1 eV or more lies 1.50 eV higher.", "The polarisations' onsets lie close together: their spread, from where one reaches 1 per μm to where all do, is 0.08 eV.", "Up to 11 eV, the mean ε₂, smoothed by 0.1 eV, has peaks of 3.0 at 4.8 eV and 7.3 at 7.9 eV.", "The remaining notes are on the crystal's structure and ground state.", "The ground state's band edges weren't searched for again with spin–orbit coupling, so its gap with that may be too wide."]}, "run_times": {"this_property": ["HSE06 single point with band energies (28 atoms, 12 k-points, bands at 7 k-points, spin-polarised): 15 min on 32 vCPUs (Intel Xeon).", "r²SCAN+rVV10 single point with independent-particle optics, 2 runs (28 atoms, 60 k-points, spin-polarised): 3.0 min (1 k-point for the optics, 154 empty bands) and 72 min (232 empty bands, k·p interpolation between the k-points) on 16 vCPUs (Intel Xeon).", "Together these used 28 vCPU-hours."]}}